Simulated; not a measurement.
{"formula": "Y2IrPd3Ga4", "space_group": "P-4m2", "property": "optical response and colour of a metal", "method": {"name": "r²SCAN", "program": "dft", "known_error": "In our tests on 21 metals, its reflectance near 633 nm missed the measured one by 4 percentage points in the median, but by 19 to 28 in copper, TiN and AuAl₂, and in an earlier test by 38 in VN."}, "notes": ["The spectrum is that of independent particles, without local fields or spin–orbit coupling. The free electrons' damping isn't calculated, but taken as 0.1 eV. The transitions between bands are smeared by 0.1 eV, and their lifetimes, which would smooth peaks and dips, are left out.", "A reflectance is a flat surface's at normal incidence, and the colour is that of its mirror reflection in daylight. They and ε are means over polarisations. The film is free-standing and has that mean ε, and the sunlight is AM1.5G. The sphere is far smaller than the wavelength, and a value for a range is a mean over photon energy.", "The lowest plasmon is taken as the first energy at which ε₁ rises through zero with an ε₂ under 2, or under 5 if that zero is sharp. The strongest peak of energy loss can lie far higher. Over 8 eV ε₁ often grazes zero, so the plasmon can be many eV wide, and another zero could have counted. Its energy hasn't been tested against measurement."], "values": {"unscreened_plasma_energy_of_free_electrons_eV": 4.79, "least_unscreened_plasma_energy_over_polarisations_eV": 4.05, "polarisation_of_plasmon_and_onset": "across c", "lowest_plasmon_eV": 13.83, "interband_onset_eV": null, "reflectance_percent": {"450 nm": 50, "550 nm": 55, "633 nm": 61, "650 nm": 62}, "permittivity_at_633_nm": {"ε1": -7.1, "ε2": 14}, "interband_ε2": {"0.5 eV": 90, "0.75 eV": 44, "1 eV": 30, "1.25 eV": 22, "1.5 eV": 18, "2 eV": 13, "3 eV": 6.6, "5 eV": 6.2}, "plasmonic_quality_−ε1/ε2_at_633_nm": 0.51, "colour_CIELAB": {"L*": 80, "a*": 3, "b*": 7, "C*": 7}, "sunlight_absorbed_by_an_opaque_piece_percent": 36, "daylight_through_a_10_nm_film_percent": 34, "width_of_hyperbolic_range_eV": 0.0, "absorption_of_a_small_sphere_in_water_um2_per_um3": {"400 to 700 nm": 26, "700 to 1350 nm": 5.3}, "mean_interband_ε2_from_800_to_2500_nm": 36}, "structure": {"cell": {"a": 4.184, "c": 10.359}, "sites": [["Y", "2g", 0, 0.5, 0.2432], ["Ir", "1a", 0, 0, 0], ["Pd", "1b", 0.5, 0.5, 0], ["Pd", "2g", 0, 0.5, 0.6348], ["Ga", "1c", 0.5, 0.5, 0.5], ["Ga", "1d", 0, 0, 0.5], ["Ga", "2g", 0, 0.5, 0.8703]], "relaxed_in": "r²SCAN", "starting_structure": "a calculated one from the Alexandria database"}, "ground_state": {"method": "r²SCAN", "program": "dft", "energy_above_hull_meV_per_atom": 28, "magnetic_order": "none"}, "notes_on_the_results": {"notes": ["The free electrons' plasma energy is 4.79 eV (5.1 across c and 4.0 along c). The plasmon is given for light polarised across c, where the crystal conducts best. That polarisation's ε₁ first rises through zero at 3.60 eV, but with an ε₂ of 7.2 that is too damped to count as a plasmon. The lowest zero that is sharp, or has little loss, is the plasmon at 13.83 eV.", "Up to 8 eV, the mean ε₂ of the transitions between bands has a local peak of 8.8 at 3.6 eV. For light polarised across c, the ε₂ of the transitions between bands is already over 1 at 0.3 eV, the lowest energy that is looked at, so no onset is given. A clear window, in which it stays under 1 just above the plasmon, is looked for only where the plasmon lies under 5 eV.", "At 633 nm, depending on the polarisation, it reflects 59% across c and 64% along c, a contrast of 5 points.", "Between 0.5 and 5 eV, a small sphere of it in water absorbs with its most prominent peak at 3.08 eV, where its cross-section for each volume is 43 μm² per μm³ and ε is −2.6 + 6.3i for the polarisation that absorbs most. By 5 eV that cross-section has risen further, to 66. The sphere's plasmon needs ε₁ near −3.5 and a small ε₂.", "From 4.97 eV to 6.24 eV, ε₁ is negative for one polarisation and positive for another, and that is the widest of several such stretches. But to count as hyperbolic it has to be larger in size than ε₂ in both, and no such range is 0.05 eV wide. Within that stretch it comes nearest at 5.60 eV, where ε is 1.7 + 5.8i across c and −2.0 + 6.3i along c."]}, "run_times": {"this_property": ["r²SCAN single point with independent-particle optics (10 atoms, 384 k-points, 192-point k-mesh for the optics, 160 bands, k·p interpolation between the k-points): 2.3 min on 4 vCPUs (AMD EPYC)."]}}